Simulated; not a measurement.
{"formula": "Y3AsTe2", "space_group": "P-3m1", "property": "orbital make-up of the electronic states", "method": {"name": "r²SCAN+rVV10, with Löwdin's projections of the states", "program": "our DFT code", "known_error": "In our tests on 61 crystals, our DFT code and VASP agreed within 0.05 eV on a centre and 1 point on a share nine times in ten, but another choice of orbitals often changes a share by 10 to 60% of itself, and typically moves a centre by 0.1 eV, or by 0.3 for an early metal's d and 0.7 for a metal's p."}, "notes": ["Our DFT code projects the states on free atoms' orbitals, made orthogonal by Löwdin's method, and our own script averages over energy, so counts and shares are approximate.", "A shell's centre is the mean energy of the middle 80% of its filled states, over all its element's atoms, and its marks are the means around their 10% and 90% points. Its count includes its share of the bonds, so a formally empty shell has one too.", "Energies are from the Fermi level, and states are counted down to −17 eV. A shell may have gaps between its marks, so its centre is a mean and needn't be a level. Weight in a distant band can pull a mark far out, and the centre too.", "Densities of states are of both spins, and are converged to about 5%, except beside narrow peaks and in dips. Those at the Fermi level are averaged over about 0.1 eV, so beside a steep edge they take in its tail.", "The rest of the states lies in shells that aren't named, such as most elements' outer s, or in no orbital, as between the atoms. Most metals' empty p shells aren't projected on, so their neighbours' counts and shares take in part of that weight.", "The d shell of Y is wide enough to take in part of the neighbours' states, so its weight in the filled states and at the Fermi level can be too high.", "These states are calculated without spin–orbit coupling, which would split Te 5p."], "values": {"filled_shells": {"Y 4d": {"electrons_per_atom": 2.1, "centre_eV": null, "lower_mark_eV": null, "upper_mark_eV": -0.4}, "As 4s": {"electrons_per_atom": 1.5, "centre_eV": -11.53, "lower_mark_eV": -11.7, "upper_mark_eV": -11.3}, "As 4p": {"electrons_per_atom": 3.9, "centre_eV": -3.43, "lower_mark_eV": -4.8, "upper_mark_eV": -2.8}, "Te 5s": {"electrons_per_atom": 1.6, "centre_eV": -12.88, "lower_mark_eV": -13.2, "upper_mark_eV": -12.4}, "Te 5p": {"electrons_per_atom": 4.5, "centre_eV": -4.55, "lower_mark_eV": -5.8, "upper_mark_eV": -3.3}}, "states_at_the_fermi_level_per_eV_per_atom": 0.43, "mean_states_per_eV_per_atom_in_ranges_from_the_fermi_level": {"−1.5 to 0 eV": 0.22, "−0.3 to 0 eV": 0.38, "0 to 0.3 eV": 0.53, "0 to 1.5 eV": 0.74}, "shares_at_the_fermi_level_percent": {"Y 4d": 83, "Te 5p": 6, "As 4p": 3, "the rest": 7}, "states_at_the_fermi_level_per_eV_per_atom_of_its_element": {"Y 4d": 0.71, "As 4s": 0.007, "As 4p": 0.082, "Te 5s": 0.006, "Te 5p": 0.081}}, "structure": {"cell": {"a": 4.233, "c": 10.598}, "sites": [["Y", "1a", 0, 0, 0], ["Y", "2d", "1/3", "2/3", 0.3584], ["As", "1b", 0, 0, 0.5], ["Te", "2d", "1/3", "2/3", 0.8262]], "relaxed_in": "r²SCAN+rVV10", "starting_structure": "a calculated one from the Open Quantum Materials Database"}, "ground_state": {"method": "r²SCAN+rVV10", "program": "our DFT code", "energy_above_hull_meV_per_atom": 30, "magnetic_order": "none"}, "notes_on_the_results": {"notes": ["Part of Y 4d lies far down, among the s bands, which pull its lower mark down to −9.4 eV, and can pull its centre too, which comes out at −3.52 eV, so neither is given as a value.", "Within 1.5 eV of the Fermi level the density of states, per eV and atom and averaged over about 0.1 eV, is highest (1.06) at the upper end of that range. Within 1.5 eV of the Fermi level it is lowest (0.042) at the lower end of that range.", "The remaining notes are on the crystal's structure and ground state.", "Another structure of this formula, one from Alexandria in space group C2/m, lies 17 meV per atom below the crystal."]}, "run_times": {"this_property": ["Our DFT code, r²SCAN+rVV10 single point with density of states (6 atoms, 400 k-points, 2,268-point k-mesh for the density of states): 10 s on 16 vCPUs (AMD EPYC)."]}}